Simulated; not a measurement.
{"formula": "Fr3NdSb2O6", "space_group": "P-3m1", "property": "band gap", "method": {"name": "HSE06, without phonons or spin–orbit coupling, but for the values that name the coupling", "program": "our DFT code", "known_error": "In our tests on six semiconductors with 4f electrons in the core, HSE06's gap was narrower than the measured one, mostly an edge of absorption, by 0.35 eV on average and by up to 0.6."}, "notes": ["Real 4f levels can lie within the gap, and absorb light below it.", "The remaining notes are on the crystal's structure and ground state.", "Nearly all the compounds of Fr from which the hull is built are copies of like elements' compounds, so a missing competing phase is likelier than usual.", "Nd is calculated as trivalent, with its 4f electrons held in the core, so their moment and levels are left out. Its PAW file is pslibrary's, regenerated with an added f projector that was set by agreement with VASP.", "The ground state's values with spin–orbit coupling are our DFT code's without it, plus the changes that VASP finds in r²SCAN, since our DFT code can't add it with our PAW files that hold 4f electrons in the core."], "values": {"band_gap_eV": 3.88, "gap_type": "indirect", "valence_top_at": "Γ", "conduction_bottom_at": "K", "least_direct_gap_eV": 3.95, "least_direct_gap_at": "Γ", "band_gap_with_spin_orbit_eV": 3.85, "least_direct_gap_with_spin_orbit_eV": 3.88}, "structure": {"cell": {"a": 6.42, "c": 8.107}, "sites": [["Fr", "1a", 0, 0, 0], ["Fr", "2d", "1/3", "2/3", 0.3209], ["Nd", "1b", 0, 0, 0.5], ["Sb", "2d", "1/3", "2/3", 0.7772], ["O", "6i", 0.1777, 0.8223, 0.6675]], "relaxed_in": "r²SCAN", "starting_structure": "a guess, made by putting other elements into another crystal's structure, with its cell estimated from like compounds, by learned potentials and a fit to DFT's volumes"}, "ground_state": {"method": "r²SCAN", "program": "our DFT code", "energy_above_hull_meV_per_atom": 0, "band_gap_eV": 3.26, "band_gap_with_spin_orbit_eV": 3.23, "magnetic_order_without_4f_moments": "none"}, "notes_on_the_results": {"notes": ["The gap with spin–orbit coupling is HSE06's, less the 0.03 eV that the coupling takes from the gap in VASP's r²SCAN on this structure. That is only an estimate. The least direct gap with it is estimated in the same way. The coupling can't be added in our DFT code, since our PAW files with 4f electrons in the core are only scalar-relativistic."]}, "run_times": {"this_property": ["Our DFT code, HSE06 single point with band energies (12 atoms, 18 k-points, bands at 4 k-points): 4.5 min on 16 vCPUs (Intel Xeon)."]}}